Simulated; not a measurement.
{"formula": "BaCeCuTeS2", "space_group": "Cmcm", "property": "relaxed structure and formation energy", "method": {"name": "r²SCAN+rVV10", "program": "dft"}, "notes": ["A learned potential took the relaxation's first steps, and DFT finished it. No distortion of lower symmetry was looked for, except any that an order of spins or orbitals brings, so the crystal may be unstable against one.", "The values with spin–orbit coupling rest on a further run, with no atom moved and the spins started along c. All the others leave it out.", "The hull is built from a list of measured and predicted phases of these elements, in the same method. Most of those were relaxed by a learned potential and then loosely by DFT, which in a few left the potential's cell as it was.", "In our tests the cohesive energies of 22 transition metals missed by 0.4 eV per atom on average, and a compound carries its elements' errors in proportion.", "Our list of phases has no other structure of this formula, so none was compared.", "r²SCAN leaves the 4f electron of trivalent Ce at the Fermi level, which can make an insulator a metal. A partly filled 4f shell has several states in r²SCAN, and a calculation can end in one that is up to 0.1 eV per atom above the lowest.", "Its gap is called direct or indirect in the zone of the magnetic cell, which is twice as large as the crystal's primitive cell and folds its bands.", "Beside the open 4f shell of trivalent Ce, Eu or Yb, the gap in r²SCAN+rVV10 usually opens at the 4f levels, and was 4 to 8 times too narrow in our tests on five oxides.", "r²SCAN+rVV10 can choose the wrong magnetic order, or give one to a crystal that really has none.", "The moment on Ce is the spin alone, without the orbital moment, which opposes the spin and is usually larger."], "caution": "Some of these results are doubtful; see the notes after them.", "structure": {"cell": {"a": 4.204, "b": 14.313, "c": 11.456}, "sites": [["Ba", "4c", 0, 0.22, 0.25], ["Ce", "4a", 0, 0, 0], ["Cu", "4c", 0, 0.5227, 0.25], ["Te", "4c", 0, 0.9099, 0.25], ["S", "8f", 0, 0.382, 0.585]], "relaxed_in": "r²SCAN+rVV10", "before_relaxation": {"source": "a calculated one from the Open Quantum Materials Database", "space_group": "Cmcm", "cell": {"a": 4.196, "b": 14.801, "c": 11.399}, "sites": [["Ba", "4c", 0, 0.2194, 0.25], ["Ce", "4a", 0, 0, 0], ["Cu", "4c", 0, 0.5214, 0.25], ["Te", "4c", 0, 0.9073, 0.25], ["S", "8f", 0, 0.3821, 0.5858]]}}, "values": {"formation_energy_eV_per_atom": -1.759, "energy_above_hull_meV_per_atom": 54, "cohesive_energy_eV_per_atom": 4.99, "band_gap_eV": 0.54, "gap_is_direct": false, "least_direct_gap_eV": 0.55, "density_g_per_cm3": 5.13, "volume_Å3_per_atom": 28.72, "magnetic_order": "antiferromagnetic", "kind_of_order_is_decided_in_this_method": false, "net_moment_μB_per_formula_unit": 0.0, "formation_energy_with_spin_orbit_eV_per_atom": -1.755, "band_gap_with_spin_orbit_eV": 0.5, "dimensions_of_bonding": 3, "is_polar": false, "nearest_neighbours_Å": {"Cu–S": 2.33, "Cu–Te": 2.65, "Ce–S": 2.87, "Ba–S": 3.18}, "neighbours": {"Ba": "4 S at 3.18 Å and 2 Te at 3.44 Å [BaS₄Te₂ trigonal prism]", "Ce": "4 S at 2.87 Å and 2 Te at 3.14 Å [CeS₄Te₂ octahedron, angles 86 to 94°]", "Cu": "2 S at 2.33 Å (108° apart) and 2 Te at 2.65 Å [CuS₂Te₂ tetrahedron]", "Te": "2 Cu at 2.65 Å (105° apart), 2 Ce at 3.14 Å and 2 Ba at 3.44 Å", "S": "1 Cu at 2.33 Å, 2 Ce at 2.87 Å and 2 Ba at 3.18 Å"}, "shortest_distances_of_other_pairs_Å": {"Ba–Cu": 3.52, "Ce–Cu": 3.57}, "lowest_mixture_of_other_formulas": [{"formula": "BaCeCuS3", "space_group": "Cmcm", "share_of_atoms": 0.5, "formation_energy_eV_per_atom": -1.966, "structure_is_by_analogy": true}, {"formula": "CeCuTeS", "space_group": "P2_1/c", "share_of_atoms": 0.333, "formation_energy_eV_per_atom": -1.432, "structure_is_by_analogy": true}, {"formula": "BaTe", "space_group": "Fm-3m", "share_of_atoms": 0.167, "formation_energy_eV_per_atom": -2.114, "structure_is_from": "the Materials Project"}], "energy_above_that_mixture_meV_per_atom": 54}, "notes_on_the_results": {"notes": ["Through its 2 Te and 4 S, Ba shares faces with 2 Ba, edges with 2 Ce and 3 Cu, and corners with 8 Ce and 2 Cu. Through its 2 Te and 4 S, Ce shares edges with 2 Ba, 2 Ce and 4 Cu, and corners with 8 Ba and 2 Ce (Ce–Te–Ce 132°). Through its 2 Te and 2 S, Cu shares edges with 3 Ba and 4 Ce, and corners with 2 Ba and 2 Cu (Cu–Te–Cu 105°).", "The formation energy is relative to bcc Ba, fcc Ce, fcc Cu, trigonal Te and orthorhombic S₈.", "The magnetic order is undecided, since the lowest states are too close to rank with confidence.", "The gap depends on the order: in r²SCAN+rVV10 and on the same k-points, another state, with a net moment of 1.0 μB per formula unit, has a gap that is 0.07 eV narrower."], "on_the_method": {"known_error": "On compounds with a large volume per atom in our tests, it missed measured formation enthalpies by 0.06 eV per atom and volumes by 1.7% on average. Its competing phases and elements may have used any of our builds. Put on one zero, their energies agreed within 0.13 meV per atom in nine of ten, but about one magnetic run in fifty ended in another state."}}, "run_times": {"relaxation_and_ground_state": ["The learned potential PET-MAD, first guess at the structure, which DFT may not use (12 atoms): 13 s on 4 vCPUs (AMD EPYC).", "r²SCAN+rVV10 single point, 3 runs (12 atoms, spin-polarised): from 64 s (48 k-points, light settings) to 5.7 min (24 k-points) on 4 vCPUs (Intel Xeon), summing to 8.9 min.", "r²SCAN+rVV10 single point, 12 runs (spin-polarised): from 66 s (12 atoms, 48 k-points, light settings) to 7.8 min (24 atoms, 72 k-points) on 16 vCPUs (Intel Xeon), summing to 35 min.", "r²SCAN+rVV10 relaxation, 2 runs (12 atoms, spin-polarised): 6.3 min (108 k-points, 6 steps) and 6.7 min (81 k-points, 7 steps) on 16 vCPUs (Intel Xeon).", "r²SCAN+rVV10 single point (12 atoms, 48 k-points, light settings): 12 s on 4 vCPUs (Intel Xeon).", "r²SCAN+rVV10 single point with band energies, 4 runs (24 atoms, spin-polarised): from 2.1 min (20 k-points, bands at 15 k-points) to 13 min (72 k-points, bands at 17 k-points) on 16 vCPUs (Intel Xeon), summing to 36 min.", "r²SCAN+rVV10+SOC single point with band energies (24 atoms, 20 k-points, bands at 15 k-points): 52 min on 16 vCPUs (Intel Xeon).", "Together these used 37 vCPU-hours."]}}